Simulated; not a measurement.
{"formula": "NbRhSi", "space_group": "Pnma", "property": "Seebeck coefficient against doping and temperature", "of": {"carriers": "holes"}, "method": {"name": "Boltzmann equation at a constant relaxation time, on HSE06's bands with spin–orbit coupling, as our own script fitted them to its levels and r²SCAN's", "program": "The DFT code and BoltzTraP2 26.3.1", "known_error": "In our tests on five undoped semimetals at 300 K, it had the wrong sign in two, and missed the measured coefficients by 8 to 79 μV/K, while it gave another, Fe₂VAl, a false gap of about 1 eV. In later tests with the DFT code on ScAs and WSi₂, whose bands overlap by over 1 eV, it had the right signs, and missed their small coefficients by up to 7 μV/K. Our only test on a doped crystal whose bands overlap by over 0.1 eV in r²SCAN was Cu₃SbSe₄, which is really a semiconductor, and there it missed measured coefficients by up to 370 μV/K."}, "notes": ["BoltzTraP2 interpolated the bands from 776 k-points that symmetry leaves distinct, and misses further points near the edges by about 4 meV.", "Each mass is that of one parabolic band with as many holes and the same conductivity or Seebeck coefficient. Those are of the holes alone, and count the undoped crystal's own among them.", "The values without an axis are for grains of all orientations side by side.", "While one sign of carrier conducts, the coefficient depends on how the relaxation time changes with energy, and not on its length. The second set of values has scattering in proportion to the density of states, which in doped crystals missed measurements by more, nearly always falling short, and sometimes had the wrong sign. Among undoped semimetals it had the measured sign in CoSi, NbP, NbAs, TaAs and ScAs, but on r²SCAN's bands not in Fe₂VAl.", "Doping only moves the Fermi level in the static crystal's bands, which is crude at 10²¹ per cm³. Phonon drag and polarons are left out, and whether the crystal can be so doped or so heated isn't calculated."], "caution": "Some of these results are doubtful; see the notes after them.", "structure": {"cell": {"a": 6.413, "b": 3.747, "c": 7.306}, "sites": [["Nb", "4c", 0.025, 0.25, 0.1736], ["Rh", "4c", 0.1444, 0.25, 0.563], ["Si", "4c", 0.2693, 0.25, 0.8758]], "relaxed_in": "r²SCAN", "starting_structure": "a measured one from the Crystallography Open Database"}, "values": {"net_doping_per_cm3": [1e+18, 1e+19, 1e+20, 1e+21], "seebeck_coefficient_microvolt_per_K": {"300 K": [9, 9, 10, 9], "600 K": [9, 9, 10, 15], "900 K": [8, 8, 9, 20]}, "seebeck_coefficient_with_scattering_by_density_of_states_microvolt_per_K": {"300 K": [-2, -2, -1, -4], "600 K": [-12, -11, -11, -14], "900 K": [-15, -15, -15, -22]}, "seebeck_coefficient_by_axis_microvolt_per_K": {"a": {"300 K": [12, 13, 13, 12], "600 K": [15, 15, 17, 21], "900 K": [15, 15, 16, 27]}, "b": {"300 K": [6, 6, 7, 9], "600 K": [4, 4, 5, 13], "900 K": [2, 2, 4, 18]}, "c": {"300 K": [10, 10, 10, 5], "600 K": [10, 11, 11, 11], "900 K": [9, 9, 10, 16]}}, "conductivity_over_relaxation_time_1e18_per_ohm_m_s": {"300 K": [63, 63, 64, 72], "600 K": [65, 65, 66, 71], "900 K": [68, 68, 68, 72]}, "conductivity_over_relaxation_time_by_axis_1e18_per_ohm_m_s": {"a": {"300 K": [55, 55, 56, 67], "600 K": [57, 57, 58, 65], "900 K": [60, 60, 60, 66]}, "b": {"300 K": [81, 81, 82, 91], "600 K": [84, 84, 84, 90], "900 K": [89, 89, 89, 92]}, "c": {"300 K": [54, 54, 54, 60], "600 K": [54, 54, 55, 59], "900 K": [55, 55, 56, 59]}}, "undoped_seebeck_coefficient_microvolt_per_K": {"300 K": 9, "600 K": 9, "900 K": 8}, "undoped_seebeck_coefficient_with_scattering_by_density_of_states_microvolt_per_K": {"300 K": -2, "600 K": -12, "900 K": -15}, "undoped_seebeck_coefficient_by_axis_microvolt_per_K": {"a": {"300 K": 12, "600 K": 15, "900 K": 15}, "b": {"300 K": 6, "600 K": 4, "900 K": 2}, "c": {"300 K": 10, "600 K": 10, "900 K": 9}}, "undoped_conductivity_over_relaxation_time_1e18_per_ohm_m_s": {"300 K": 63, "600 K": 65, "900 K": 68}, "undoped_conductivity_over_relaxation_time_by_axis_1e18_per_ohm_m_s": {"a": {"300 K": 55, "600 K": 57, "900 K": 60}, "b": {"300 K": 81, "600 K": 84, "900 K": 89}, "c": {"300 K": 54, "600 K": 54, "900 K": 55}}, "undoped_carriers_of_each_sign_per_cm3": {"300 K": 5.2e+20, "600 K": 6.1e+20, "900 K": 7.6e+20}, "fermi_level_below_the_valence_band_top_eV": {"300 K": [0.34, 0.34, 0.35, 0.44], "600 K": [0.34, 0.34, 0.35, 0.43], "900 K": [0.33, 0.33, 0.34, 0.42]}, "conductivity_mass_in_electron_masses": {"300 K": [0.51, 0.51, 0.52, 0.63], "600 K": [0.59, 0.59, 0.6, 0.72], "900 K": [0.71, 0.71, 0.72, 0.85]}, "seebeck_mass_in_electron_masses": {"300 K": [1.5, 1.5, 1.5, 1.2], "600 K": [1.3, 1.3, 1.3, 1.2], "900 K": [1.3, 1.3, 1.3, 1.4]}, "highest_power_factor_over_relaxation_time_1e10_W_per_m_K2_s": {"300 K": 0.77, "600 K": 1.6, "900 K": 2.9}, "doping_at_that_power_factor_per_cm3": {"300 K": 5e+20, "600 K": 1e+21, "900 K": 1e+21}, "seebeck_coefficient_at_that_power_factor_microvolt_per_K": {"300 K": 11, "600 K": 15, "900 K": 20}, "overlap_of_these_bands_eV": 0.6}, "ground_state": {"method": "r²SCAN", "program": "dft", "energy_above_hull_meV_per_atom": 0, "magnetic_order": "none"}, "notes_on_the_results": {"notes": ["The bands are r²SCAN's, corrected by a fit to HSE06's own levels at 66 k-points. Near the edges the fit misses a point that is left out of it by about 23 meV, on average.", "The bands have an overlap of 0.60 eV, against an overlap of 0.46 eV in r²SCAN with spin–orbit coupling. A narrow gap or an overlap can change much with the method, and these results with it.", "Within 0.3 eV of their top, the valence bands have maxima at Γ (one valley) and at a point near k = (0, 0, 0.37) (2 valleys, 0.29 eV lower). Here k is in the reciprocal axes of the conventional cell. Valleys with a barrier of under 15 meV between them count as one.", "If the real crystal has a gap, even HSE06 may leave it too narrow or closed, since the structure was relaxed without one, which can move the bonds that set it.", "The undoped crystal's own electrons and holes change the coefficient by 10 μV/K or more up to 10²¹ per cm³ at 300 K, up to 10²¹ at 600 K and up to 10²¹ at 900 K, and the second set's often at heavier doping and lower temperature too. Those values hang on the overlap, and on giving electrons and holes the same relaxation time.", "The undoped values hang on the overlap, and the coefficient above all on the assumption that electrons and holes have the same relaxation time. At 300, 600 and 900 K the two sets disagree even in its sign, so the bands alone don't settle it.", "The highest power factor is sought among the dopings of 10¹⁷ to 10²¹ per cm³ that give the coefficient the carriers' own sign, and leave the Fermi level within 0.5 eV of the overlap. At 600 and 900 K it is still rising at one of those limits. At 300, 600 and 900 K its coefficient is under 100 μV/K in size, so the carriers' own conduction of heat would leave a poor thermoelectric."]}, "run_times": {"this_property": ["r²SCAN+SOC single point with band energies, 13 runs (12 atoms, 320 k-points): from 24 s (bands at 12 k-points) to 56 s (bands at 86 k-points) on 16 vCPUs (AMD EPYC), summing to 7.8 min.", "Gaussian-process model of a hybrid's correction to the bands, 5 runs: 2 to 3 s each on 4 vCPUs (Intel Xeon), summing to 14 s.", "HSE06+SOC single point with band energies, 5 runs (12 atoms, 45 k-points, light settings): from 7.5 min (bands at 9 k-points) to 10 min (bands at 12 k-points) on 16 vCPUs (AMD EPYC), summing to 43 min.", "BoltzTraP2, band interpolation and Boltzmann transport (12 atoms, 13 bands, 776 irreducible k-points): 24 s on 4 vCPUs (Intel Xeon).", "BoltzTraP2, band interpolation and search for valleys (12 atoms, 13 bands, 776 irreducible k-points): 19 s on 4 vCPUs (Intel Xeon).", "Together these used 14 vCPU-hours."]}}